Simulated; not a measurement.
{"formula": "AgAsS2", "space_group": "C2/c", "property": "refractive index and optical absorption", "method": {"name": "r²SCAN by independent particles, moved to HSE06's gap, without excitons, local fields, phonons or spin–orbit coupling", "program": "dft", "known_error": "In our tests on 54 crystals with direct gaps over 1.2 eV, it missed the refractive index measured below the gap by 3% on average, while Abbe numbers were about a quarter too high, and absorption near the edge was often only half the measured."}, "notes": ["Local fields, which are strong in a molecule or a molecular ion, would lower the index most along its bonds, and can halve the birefringence.", "The onsets share the error of HSE06's gap. In our tests on 80 compounds of Cu or Ag, HSE06 missed the measured gap by 0.35 eV on average, and was usually too narrow.", "Coordinates of k are in the reciprocal axes of the conventional cell.", "The remaining notes are on the crystal's structure and ground state.", "A real form can lie above another if it is made at high pressure or temperature. DFT can also misrank two forms, as r²SCAN puts rutile above anatase, and hcp Co above bcc.", "r²SCAN puts Cu's and Ag's filled d levels too high, so such a compound's gap is typically 0.6 to 1.1 eV too narrow, and can close."], "caution": "The crystal's structure or ground state is in some doubt; see the notes after the results.", "structure": {"cell": {"a": 15.256, "b": 7.884, "c": 17.439, "beta": 100.86}, "sites": [["Ag", "4e", 0, 0.1216, 0.25], ["Ag", "4e", 0, 0.6378, 0.25], ["Ag", "8f", 0.0671, 0.1166, 0.5793], ["Ag", "8f", 0.1427, 0.3855, 0.4119], ["As", "8f", 0.0932, 0.3832, 0.0876], ["As", "8f", 0.1721, 0.1142, 0.9201], ["As", "8f", 0.2469, 0.1405, 0.2311], ["S", "8f", 0.0017, 0.4078, 0.8967], ["S", "8f", 0.0687, 0.0917, 0.4126], ["S", "8f", 0.1262, 0.3267, 0.2207], ["S", "8f", 0.143, 0.1593, 0.7871], ["S", "8f", 0.2072, 0.4352, 0.5733], ["S", "8f", 0.2172, 0.032, 0.1111]], "relaxed_in": "r²SCAN", "starting_structure": "a measured one from the Crystallography Open Database"}, "values": {"refractive_index_at_long_wavelengths": 2.86, "electronic_permittivity": 8.2, "refractive_index_at_589_nm": 3.2, "refractive_index_at_589_nm_by_polarisation": {"perpendicular to the ab plane": 3.1, "along b": 3.18, "along a": 3.32}, "birefringence_at_long_wavelengths": 0.186, "birefringence_at_589_nm": 0.223, "abbe_number": null, "onset_of_direct_absorption_at_1_per_μm_eV": 2.52, "onset_above_band_gap_eV": 0.1, "onset_of_direct_absorption_at_10_per_μm_eV": 2.83, "direct_absorption_at_589_nm_per_μm": 0, "efficiency_of_an_ideal_solar_cell_0.5_μm_thick_by_direct_absorption_percent": 11.6}, "measured": ["Measured: refractive index 3.27 (smithite, at 589 nm, single value for biaxial crystal).", "Measured: refractive index 3.27 (smithite, at 589 nm, uncertainty 0.09, strongly birefringent).", "Measured: size of the birefringence 0.45 (smithite, at 589 nm)."], "ground_state": {"method": "r²SCAN", "program": "dft", "energy_above_hull_meV_per_atom": 11, "magnetic_order": "none"}, "notes_on_the_results": {"notes": ["Every transition is moved up by 0.60 eV, which makes the least direct gap 2.50 eV, as in HSE06. The band gap in HSE06 is 2.42 eV, and without phonons nothing is absorbed between the two.", "The transition across r²SCAN's least direct gap, at a point near k = (0.72, 0.02, −0.64), is weak: its Kane energy 2|p|²/m is 0.05 eV, as a mean over polarisations. The first transition at that point whose mean Kane energy is 1 eV or more lies 0.75 eV higher.", "The polarisations' onsets lie close together: their spread, from where one reaches 1 per μm to where all do, is 0.04 eV.", "Up to 10 eV, the mean ε₂, smoothed by 0.1 eV, has a peak of 11 at 4.3 eV.", "The mean index rises by 0.5095 from 656 to 486 nm, for an Abbe number of 4.3, which doesn't count, since the crystal absorbs at or near those wavelengths.", "Sunlight (AM1.5G) offers 7.3 mA/cm² above the band gap of 2.42 eV, of which a film 500 nm thick on a mirror, with no reflection at its front, absorbs 6.0 by direct transitions. With only the radiative loss of a perfect absorber with that gap, a film's efficiency would be 11.6%.", "The remaining notes are on the crystal's structure and ground state.", "The crystal lies 11 meV per atom above another structure of this formula, a measured one (COD 9008166) in space group R-3."]}, "run_times": {"this_property": ["HSE06 single point with band energies (48 atoms, 9 k-points, bands at 8 k-points): 80 s on 32 vCPUs (AMD EPYC).", "r²SCAN single point with independent-particle optics (48 atoms, 24 k-points, 12-point k-mesh for the optics, 469 bands, k·p interpolation between the k-points): 92 s on 16 vCPUs (AMD EPYC).", "r²SCAN single point with independent-particle optics (48 atoms, 24 k-points, 1 k-point for the optics, 78 empty bands): 51 s on 16 vCPUs (AMD EPYC).", "Together these used 81 vCPU-minutes."]}}